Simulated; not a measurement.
{"formula": "Ca4Cu4Si3", "space_group": "Cmcm", "property": "band gap", "method": {"name": "HSE06, without phonons or spin–orbit coupling", "program": "dft", "known_error": "In our tests HSE06 closed several narrow gaps, of up to 0.3 eV, and an optical one of 0.75 eV. A zero can also be false where the real crystal has a lower symmetry."}, "structure": {"cell": {"a": 4.216, "b": 10.304, "c": 19.915}, "sites": [["Ca", "4a", 0, 0, 0], ["Ca", "4c", 0, 0.2698, 0.25], ["Ca", "8f", 0, 0.4434, 0.6524], ["Cu", "8f", 0, 0.1518, 0.643], ["Cu", "8f", 0, 0.269, 0.5323], ["Si", "4c", 0, 0.9655, 0.25], ["Si", "8f", 0, 0.2825, 0.0887]], "relaxed_in": "r²SCAN", "starting_structure": "a guess, made by putting other elements into another crystal's structure, and relaxing or resizing it with learned potentials"}, "values": {"band_gap_eV": 0.0}, "ground_state": {"method": "r²SCAN", "program": "dft", "energy_above_hull_meV_per_atom": 4, "band_gap_eV": 0.0, "magnetic_order": "none"}, "run_times": {"this_property": ["HSE06 single point with band energies (22 atoms, 54 k-points, bands at 9 k-points): 57 s on 32 vCPUs (AMD EPYC)."]}}